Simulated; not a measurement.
{"formula": "Tl4HgI6", "space_group": "P4/mnc", "property": "relaxed structure and formation energy", "method": {"name": "r²SCAN+rVV10", "program": "our DFT code"}, "notes": ["The values with spin–orbit coupling rest on a further run, with no atom moved. All the others leave it out. In our tests on six compounds, our DFT code and VASP differed by 0.01 eV per atom on average in the coupling's effect on the formation energy.", "The hull is built from a list of measured and predicted phases of these elements, in the same method. Most of those were relaxed by a learned potential and then loosely by DFT, which in a few left the potential's cell as it was.", "Without spin–orbit coupling, which lowers free atoms of Tl, Pb, Bi and Po, the cohesive energy is too high.", "A label such as I1 counts that element's sites, in the structure's order.", "The formation energy is relative to hcp Tl, solid Hg and solid I₂.", "Our list of phases has no other structure of this formula, so none was compared.", "Without spin–orbit coupling, the gap in r²SCAN+rVV10 of a halide of Tl or Pb is typically about 10% too narrow."], "values": {"formation_energy_eV_per_atom": -0.641, "energy_above_hull_meV_per_atom": 0, "cohesive_energy_eV_per_atom": 2.36, "band_gap_eV": 1.31, "gap_is_direct": true, "least_direct_gap_eV": 1.31, "density_g_per_cm3": 7.32, "volume_Å3_per_atom": 36.71, "magnetic_order": "none", "formation_energy_with_spin_orbit_eV_per_atom": -0.575, "band_gap_with_spin_orbit_eV": 1.22, "least_direct_gap_with_spin_orbit_eV": 1.22, "dimensions_of_bonding": 3, "is_polar": false, "nearest_neighbours_Å": {"Hg–I": 2.71, "Tl–I": 3.48}, "neighbours": {"Tl": "8 I at 3.48 to 3.77 Å", "Hg": "6 I (2 at 2.71 and 4 at 3.33 Å, the nearest two 180° apart)", "I1": "1 Hg at 2.71 Å and 4 Tl at 3.59 Å", "I2": "1 Hg at 3.33 Å and 6 Tl (2 at 3.48, 2 at 3.57 and 2 at 3.77 Å)"}, "shortest_distances_of_other_pairs_Å": {"Tl–Tl": 3.84}, "lowest_mixture_of_other_formulas": [{"formula": "Tl3Hg2I7", "space_group": "Pbam", "share_of_atoms": 0.545, "formation_energy_eV_per_atom": -0.537, "structure_is_by_analogy": true}, {"formula": "TlI", "space_group": "Cmcm", "share_of_atoms": 0.455, "formation_energy_eV_per_atom": -0.724, "structure_is_from": "the Materials Project"}], "energy_above_that_mixture_meV_per_atom": -19}, "measured": ["Measured at an unlisted temperature, in space group P4nc: a = 9.416 Å and c = 9.237 Å (Neorganicheskie Materialy 40, 372, 2004; COD 1534196). The relaxed volume is 1.4% smaller. The relaxed crystal is more symmetric than the measured one: its cell's shape differs by strains of up to 1.1%, and its atoms are displaced by up to 0.07 Å.", "Measured: volume 37.56 Å³/atom (diffraction)."], "structure": {"cell": {"a": 9.321, "c": 9.296}, "sites": [["Tl", "8g", 0.1458, 0.6458, 0.25], ["Hg", "2a", 0, 0, 0], ["I", "4e", 0, 0, 0.2917], ["I", "8h", 0.1444, 0.327, 0]], "relaxed_in": "r²SCAN+rVV10", "before_relaxation": {"source": "a measured one from the Crystallography Open Database", "space_group": "P4nc", "cell": {"a": 9.416, "c": 9.237}, "sites": [["Tl", "8c", 0.1451, 0.3523, 0], ["Hg", "2a", 0, 0, 0.249], ["I", "2a", 0, 0, 0.5369], ["I", "2a", 0, 0, 0.9665], ["I", "8c", 0.1455, 0.6698, 0.2521]]}}, "notes_on_the_results": {"notes": ["DFT reaches this structure both by itself and after a learned potential has taken the relaxation's first steps. No distortion of lower symmetry was looked for, except any that an order of spins or orbitals brings, so the crystal may be unstable against one.", "The crystal's relaxation began in space group P4nc with 22 atoms in the primitive cell, and ended within 0.03 Å of the higher symmetry of space group P4/mnc.", "Through its 8 I, Tl shares faces with 7 Tl and 2 Hg, edges with 2 Tl, and corners with 10 Tl and 2 Hg. Through its 6 I, Hg shares faces with 8 Tl, and corners with 8 Tl.", "The relaxed crystal is itself among the listed phases, one from the Materials Project, and the Materials Project or the COD lists a sample in its space group.", "No moments survive from a start with parallel spins.", "The band gap is direct, at Γ."], "on_the_method": {"known_error": "On compounds with a large volume per atom in our tests, it missed measured formation enthalpies by 0.06 eV per atom and volumes by 1.7% on average. Its competing phases and elements may have used any of our builds. Put on one zero, their energies agreed within 0.13 meV per atom in nine of ten, but about one magnetic run in fifty ended in another state."}}, "run_times": {"relaxation_and_ground_state": ["Our DFT code, r²SCAN+rVV10 single point, 2 runs (22 atoms, 3×3×3 k-mesh, spin-polarised): 21 to 22 s each on 16 vCPUs (AMD EPYC).", "Our DFT code, r²SCAN+rVV10 single point (22 atoms, 3×3×3 k-mesh): 31 s on 4 vCPUs (AMD EPYC).", "Our DFT code, r²SCAN+rVV10 relaxation, 3 runs (22 atoms): from 16 s (3×3×3 k-mesh, 5 steps) to 25 s (3×3×3 k-mesh, 6 steps) on 16 vCPUs (AMD EPYC), summing to 63 s.", "Our DFT code, r²SCAN+rVV10 single point with band energies, 2 runs (22 atoms, 3×3×3 k-mesh): 13 s (bands at 5 k-points) and 37 s (bands at 52 k-points) on 16 vCPUs (AMD EPYC).", "Our DFT code, r²SCAN+rVV10+SOC single point with band energies (22 atoms, 3×3×3 k-mesh, bands at 10 k-points): 64 s on 16 vCPUs (AMD EPYC).", "Together these used 61 vCPU-minutes."]}}